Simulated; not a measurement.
{"material": "amorphous Zr₅₁B₂₀Si₁₅P₁₄", "nominal_atomic_percent": {"B": 20.0, "P": 14.0, "Si": 15.0, "Zr": 51.0}, "how_its_cells_were_made": "The learned potential PET-MAD-S 1.6 cooled 6 melts of about 100 atoms (starting temperature 3800 to 4200 K) at 100 to 110 K/ps, with its pressure corrected to DFT's, to 45% of their starting temperature, and then to 300 K in a few ps. VASP, in r²SCAN at one k-point, without spin, then relaxed each glass's atoms and volume at 0 K. So fast a quench leaves more disorder than a real glass has, and the composition may really crystallise or unmix.", "cells": 6, "density": {"method": "The volume that VASP's r²SCAN gave after the learned potential's quench.", "known_error": "Against 31 measured amorphous metals it was 3% high on average, and its root-mean-square error in a change was 9%.", "g_per_cm3": 5.56}, "resistivity": {"method": "Calculated by the Kubo–Greenwood formula, in r²SCAN without spin, by our plane-wave PAW DFT code, at 500 eV on a shifted 3×3×3 mesh. The formula's delta function is broadened to a half-width of 0.1 eV at 1/e of its height. The cells' conductivities are averaged over the axes and then over the cells. The structure is VASP's relaxed one, with no thermal motion, so the temperature enters only by the Fermi function. Spin–orbit coupling, localisation beyond the cell, and a real sample's impurities, voids and surfaces are left out.", "known_error": "It narrowly missed our bar on 93 measured amorphous metals with under 40% of Mn, Fe and Co. It was about 10% low on average, and the root-mean-square error of the logarithm was 26% (32% among films), against 53% for one constant. By a split made afterwards, the 71 that are based on transition metals give 21% against 28%, with 83% of clearly different pairs in the right order, where our bar is 85%. All ten that measure over 300 µΩ cm came out at 0.4 to 0.7 of that. Only one of the 93 held nitrogen, and none was a boride or phosphide of an early transition metal.", "numerical_tests": "In tests on other cells, a 4×4×4 mesh moved seven resistivities by −2 to +7%. In PBEsol, 200 atoms moved three glasses' by about 1%, and raised a better conductor's by 19%. Our own sum on VASP's matrix elements agreed within 3% in three cells, in r²SCAN and PBEsol.", "cautions": ["Some of these results are doubtful; see the notes after them."], "at_300_k_microohm_cm": 228.0, "its_standard_error_over_the_cells": 5.0, "by_cell_microohm_cm": {"1": 214.0, "2": 244.0, "3": 232.0, "4": 221.0, "5": 221.0, "6": 241.0}, "at_other_broadenings_microohm_cm": {"0.05 eV": 254.0, "0.2 eV": 221.0, "0.4 eV": 216.0}, "notes_on_the_results": {"cautions": ["In cells 2 and 3, the program found no broadening at which the conductivity is level at 300 K.", "The ten checked alloys that were calculated at over 200 µΩ cm came out at 0.5 to 1.4 of their measured values, and mostly too low."]}}, "thermal_conductivity": {"method": "The electrons' part is from the same Kubo–Greenwood sums, in r²SCAN without spin, by our plane-wave PAW DFT code. The vibrations' part is by the harmonic theory of Allen and Feldman, in r²SCAN without spin, by our plane-wave PAW DFT code. That relaxed the atoms of cells 1 and 2 again, and found the force constants by perturbation theory, at 500 eV and Γ with the levels smeared by 0.2 eV. They were interpolated to 4×4×4 wavevectors, and the theory's delta function was given a standard deviation of 0.7 to 0.71 meV. The structure is frozen at every temperature. Anharmonicity and the long free paths of sound waves are left out.", "known_error": "It failed our check on 17 totals from laboratories, with a root-mean-square error of the logarithm of 44%, against 42% for a guess from one resistivity for all. Without one paper's three Fe–Sn films, whose values are indirect, those are 27 and 39%. By a split made afterwards, the seven non-magnetic ones, all bulk glasses of Zr or Pd, give 9 and 15%, but are too few to judge by. The electrons' part has the resistivity's error. In five non-magnetic glasses the vibrations' part was 0.4 to 0.8 of what the measured total leaves after the Wiedemann–Franz law. Only room temperature was compared.", "total_at_300_k_w_per_m_k": 3.74, "electrons_part_at_300_k_w_per_m_k": 3.25, "their_lorenz_number_v2_per_k2": 2.47e-08, "vibrations_part_at_300_k_w_per_m_k": 0.49, "total_by_temperature_w_per_m_k": {"100 K": 1.44, "150 K": 2.04, "200 K": 2.62, "250 K": 3.18, "300 K": 3.74, "400 K": 4.86, "500 K": 5.99, "600 K": 7.11}}, "thermopower": {"method": "The same Kubo–Greenwood sums, in r²SCAN without spin, by our plane-wave PAW DFT code.", "known_error": "It isn't converged in the mesh or the broadening, and halving or doubling that flipped its sign in about a third of 270 alloys. In three papers' nine glasses, eight of them based on Ca or Ga, its sign was right, and its root-mean-square error was 4 µV/K, against 6 for guessing zero. It didn't follow their changes with composition.", "at_300_k_microvolt_per_k": -3.8, "its_standard_error_over_the_cells": 1.0, "at_other_broadenings_microvolt_per_k": {"0.05 eV": -6.8, "0.2 eV": -1.8}}, "density_of_states": {"method": "Our sums over the same levels, in r²SCAN without spin, by our plane-wave PAW DFT code, each broadened by exp(−x²/s²) with s = 0.15 eV, and counting both spins.", "known_error": "It wasn't checked against measurements. A measured Sommerfeld coefficient is larger than the bare one, by the electrons' coupling to vibrations and spins.", "at_the_fermi_level_per_ev_and_atom": 0.48, "bare_sommerfeld_coefficient_mj_per_k2_and_mole_of_atoms": 1.1, "by_depth_below_the_fermi_level_per_ev_and_atom": {"0.5 eV": 0.56, "1 eV": 0.59, "1.5 eV": 0.57, "2 eV": 0.59, "2.5 eV": 0.62, "3 eV": 0.61, "3.5 eV": 0.58, "4 eV": 0.52, "4.5 eV": 0.46, "5 eV": 0.38, "5.5 eV": 0.27, "6 eV": 0.15, "6.5 eV": 0.11, "7 eV": 0.16, "7.5 eV": 0.07, "8 eV": 0.19}}, "thermodynamics": {"method": "Our harmonic sums over the modes of cells 1 and 2, in r²SCAN without spin, by our plane-wave PAW DFT code, at constant volume and with no part for electrons or spins.", "known_error": "They weren't checked against measurements. They leave out anharmonicity, expansion, the glass transition and the configurational entropy.", "heat_capacity_j_per_g_k": {"100 K": 0.197, "150 K": 0.273, "200 K": 0.321, "250 K": 0.351, "300 K": 0.371, "400 K": 0.396, "500 K": 0.409, "600 K": 0.416}, "vibrational_entropy_at_300_k_j_per_k_and_mole_of_atoms": 25.8, "zero_point_energy_mev_per_atom": 49.6}, "run_times": ["r²SCAN ground state and Kubo–Greenwood sums in our DFT code, 6 runs (100 atoms): 138 to 157 s each on 16 vCPUs (AMD EPYC).", "r²SCAN relaxation, perturbation theory and Allen–Feldman sums in our DFT code, 2 runs (100 atoms): 534 to 573 s each on 16 vCPUs (AMD EPYC)."]}